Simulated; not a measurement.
{"formula": "Cu8SiSe6", "space_group": "Pmn2_1", "property": "point defect", "of": {"defect": "Ni on Cu's site", "site": ["Cu", "4b", 0.1868, 0.0032, 0.2069]}, "method": {"name": "HSE06 supercell at one k-point, with the atoms held where r²SCAN left them after a search in PBEsol, and corrected for its size", "program": "VASP 6.6.1, with our DFT code for the band gap and the permittivities, and pydefect 0.10.1 for the correction", "known_error": "Twelve levels of V to Ni in five semiconductors, none an oxide or halide, lay 0.2 eV too near the valence band on average and up to 0.75."}, "notes": ["Where Ni has a partly filled d or f shell, its levels are less sure, since its structures and spins come from semilocal functionals, and a hybrid too can misplace such a shell.", "Only the nearest neighbours are listed, so longer bonds may be left out.", "The remaining notes are on the crystal's structure and ground state.", "r²SCAN puts Cu's and Ag's filled d levels too high, so such a compound's gap is typically 0.6 to 1.1 eV too narrow, and can close."], "caution": "Some of these results are doubtful; see the notes after them.", "values": {"host_band_gap_eV": 1.29, "stable_charges": [0], "transition_levels": []}, "structure": {"cell": {"a": 7.23, "b": 7.201, "c": 10.213}, "sites": [["Cu", "2a", 0, 0.0866, 0], ["Cu", "2a", 0, 0.2516, 0.442], ["Cu", "4b", 0.2176, 0.601, 0.8134], ["Cu", "4b", 0.1886, 0.6492, 0.1274], ["Cu", "4b", 0.1868, 0.0032, 0.2069], ["Si", "2a", 0, 0.7547, 0.4762], ["Se", "2a", 0, 0.2838, 0.207], ["Se", "2a", 0, 0.5035, 0.6096], ["Se", "2a", 0, 0.7589, 0.9555], ["Se", "2a", 0, 1.0077, 0.6029], ["Se", "4b", 0.2396, 0.2519, 0.8557]], "relaxed_in": "r²SCAN", "starting_structure": "a measured one from the Crystallography Open Database"}, "ground_state": {"method": "r²SCAN", "program": "our DFT code", "energy_above_hull_meV_per_atom": 74, "magnetic_order": "none"}, "notes_on_the_results": {"notes": ["By its imaginary polar vibration the perfect crystal would distort at 0 K, and these numbers are for the undistorted form.", "Charges from +3 to −1 were calculated, in a supercell of 60 atoms whose images lie 10.2 Å apart. There, at one mean-value k-point, away from Γ, VASP relaxed 26 defect structures with PBEsol, and then, with r²SCAN, the best at each charge that the defect held. A relaxation stops, often at its first step in the second functional, once it is predicted to gain under 4 meV more in the first or 8 meV in the second, and that gain is counted. One that runs out of steps may have up to 50 meV left. The size correction (after Kumagai and Oba) uses a static permittivity taken as 16.4 to 18.5 by axis. In our DFT code's perturbation theory with r²SCAN a polar vibration is imaginary, at 25i cm⁻¹, so the crystal has no static permittivity of its own, and that vibration is taken as real and very soft. Of three sites it is on the one that is lowest at a charge of +1, by 0.07 and 0.13 eV in PBEsol. Its other charges were started only there, and on another site its levels may differ. Of the five sites that Cu has, only three were calculated.", "VASP then ran HSE06 on three of the defect's structures and on the perfect cell, with the atoms held. Those are the states that were stable in r²SCAN or might become so, with any other spin that lay lowest in PBEsol but that neither of the two could hold, and the hybrid hasn't tested any other charge. The valence-band top is the perfect cell's highest level, moved by r²SCAN's step from its k-point to the true top, and the gap of 1.3 eV is HSE06's by our DFT code.", "The defect is neutral at every Fermi level, with no level found in the gap. No positive state was found to be stable in the gap (though +1 misses by under 0.01 eV). No negative state was found to be stable in the gap.", "Counting from the valence-band top, the study from r²SCAN's energies, in the same gap, has (+1/0) at 0.45 eV; (0/−1) at 1.00 eV. Not all of that study's levels are settled.", "At a charge of 0, with one unpaired electron and 91% of the atoms' spin on one Ni, it has 3 Se at 2.38 to 2.46 Å and 3 Cu at 2.61 to 2.65 Å, where Cu had 3 Se at 2.43 to 2.50 Å and 3 Cu at 2.58 to 2.70 Å."]}, "run_times": {"this_property": ["Our DFT code, r²SCAN single point (30 atoms, 24 k-points): 47 s on 4 vCPUs (AMD EPYC).", "Our DFT code, HSE06 single point with band energies (30 atoms, 36 k-points, bands at 2 k-points): 11 min on 32 vCPUs (AMD EPYC).", "Our DFT code, r²SCAN single point with band energies (30 atoms, 32 k-points, bands at 4 k-points): 61 s on 4 vCPUs (AMD EPYC).", "Our DFT code, r²SCAN DFPT Γ-point phonons, permittivity and Born charges with their ground state (30 atoms, 72 k-points, further k-points of its own for the field's response): 12 min on 16 vCPUs (AMD EPYC).", "Our DFT code, r²SCAN DFPT Γ-point phonons with their ground state (30 atoms, 280 k-points): 26 min on 16 vCPUs (AMD EPYC).", "pydefect, finite-size charge corrections, 27 runs: 2 to 3 s each on 4 vCPUs, summing to 58 s.", "Its runs, timed or not, include those on the perfect crystal, and the semilocal search for the defect's structures."]}}